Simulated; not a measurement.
{"formula": "Sc6C2O2N", "space_group": "C2/m", "property": "relaxed structure and formation energy", "method": {"name": "r²SCAN", "program": "dft", "known_error": "On compounds other than oxides and halides in our tests, it missed measured formation enthalpies by 0.06 eV per atom and volumes by 1.6% on average. Its competing phases and elements may have used any of our builds. Put on one zero, their energies agreed within 0.13 meV per atom in nine of ten, but about one magnetic run in fifty ended in another state."}, "notes": ["A learned potential took the relaxation's first steps, and DFT finished it. No distortion of lower symmetry was looked for, except any that an order of spins or orbitals brings, so the crystal may be unstable against one.", "The hull is built from a list of measured and predicted phases of these elements, in the same method. Most of those were relaxed by a learned potential and then loosely by DFT, which in a few left the potential's cell as it was.", "In our tests the cohesive energies of 22 transition metals missed by 0.4 eV per atom on average, and a compound carries its elements' errors in proportion.", "The states at the Fermi level are averaged over about 0.1 eV.", "A label such as Sc1 counts that element's sites, in the structure's order.", "The formation energy is relative to hcp Sc (ferromagnetic in r²SCAN, unlike the real metal; the moments lower that metal by about 40 meV per Sc atom), graphite, O₂ molecules and N₂ molecules.", "Our list of phases has no other structure of this formula, so none was compared."], "structure": {"cell": {"a": 5.62, "b": 9.694, "c": 5.57, "beta": 109.65}, "sites": [["Sc", "4i", 0.2426, 0, 0.7683], ["Sc", "8j", 0.2417, 0.1717, 0.2404], ["C", "4g", 0, 0.3335, 0], ["O", "4h", 0, 0.1663, 0.5], ["N", "2a", 0, 0, 0]], "relaxed_in": "r²SCAN", "before_relaxation": {"source": "a calculated one from the Alexandria database", "space_group": "C2/m", "cell": {"a": 5.64, "b": 9.733, "c": 5.601, "beta": 109.6}, "sites": [["Sc", "4i", 0.2429, 0, 0.7685], ["Sc", "8j", 0.2416, 0.1718, 0.24], ["C", "4g", 0, 0.3334, 0], ["O", "4h", 0, 0.1663, 0.5], ["N", "2a", 0, 0, 0]]}}, "values": {"formation_energy_eV_per_atom": -1.966, "energy_above_hull_meV_per_atom": 1, "cohesive_energy_eV_per_atom": 6.5, "band_gap_eV": 0.0, "states_at_fermi_level_per_eV_per_atom": 0.22, "unenhanced_sommerfeld_coefficient_mJ_per_K2_per_mol_of_atoms": 0.52, "density_g_per_cm3": 3.95, "volume_Å3_per_atom": 12.99, "magnetic_order": "none", "dimensions_of_bonding": 3, "is_polar": false, "nearest_neighbours_Å": {"Sc–N": 2.17, "Sc–C": 2.21, "Sc–O": 2.29}, "neighbours": {"Sc1": "1 N at 2.17 Å, 2 C at 2.26 Å, 2 O at 2.31 Å and 12 Sc at 3.11 to 3.38 Å", "Sc2": "2 C at 2.21 and 2.28 Å, 1 N at 2.28 Å, 2 O at 2.29 Å and 12 Sc at 3.11 to 3.38 Å", "C": "6 Sc (2 at 2.21, 2 at 2.26 and 2 at 2.28 Å)", "O": "6 Sc (4 at 2.29 and 2 at 2.31 Å)", "N": "6 Sc (2 at 2.17 and 4 at 2.28 Å)"}, "lowest_mixture_of_other_formulas": [{"formula": "Sc6C2O3N", "space_group": "C2/m", "share_of_atoms": 0.623, "formation_energy_eV_per_atom": -2.374, "structure_is_from": "Alexandria"}, {"formula": "Sc2C", "space_group": "R-3m", "share_of_atoms": 0.195, "formation_energy_eV_per_atom": -0.579, "structure_is_by_analogy": true}, {"formula": "Sc6CO2N3", "space_group": "C2/m", "share_of_atoms": 0.156, "formation_energy_eV_per_atom": -2.4, "structure_is_from": "Alexandria"}, {"formula": "Sc", "share_of_atoms": 0.026}], "energy_above_that_mixture_meV_per_atom": 1}, "notes_on_the_results": {"notes": ["Through its 2 C, 2 O and 1 N, each Sc shares edges with 8 Sc, and corners with 9 Sc (Sc–C/O/N–Sc 93 to 180°).", "The relaxed crystal is itself among the listed phases, one from Alexandria.", "No lower state came from starting with parallel spins."]}, "run_times": {"relaxation_and_ground_state": ["The learned potential PET-MAD, first guess at the structure, which DFT may not use (11 atoms): 13 s on 4 vCPUs (Intel Xeon).", "r²SCAN single point, 2 runs (11 atoms): 11 s (4×4×4 k-mesh, spin-polarised) and 13 s (294 k-points, light settings) on 4 vCPUs (AMD EPYC).", "r²SCAN single point, 3 runs (11 atoms): from 9 s (294 k-points, spin-polarised, light settings) to 13 s (600 k-points) on 16 vCPUs (AMD EPYC), summing to 33 s.", "r²SCAN relaxation (11 atoms, 288 k-points, 5 steps): 10 s on 16 vCPUs (AMD EPYC).", "r²SCAN single point with band energies (11 atoms, 288 k-points, bands at 452 k-points): 17 s on 16 vCPUs (AMD EPYC).", "Together these used 18 vCPU-minutes."]}}